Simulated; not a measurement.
{"formula": "Mg16CrAl12", "space_group": "R3m", "property": "orbital make-up of the electronic states", "method": {"name": "r²SCAN, with Löwdin's projections of the states", "program": "our DFT code", "known_error": "In our tests on 61 crystals, our DFT code and VASP agreed within 0.05 eV on a centre and 1 point on a share nine times in ten, but another choice of orbitals often changes a share by 10 to 60% of itself, and typically moves a centre by 0.1 eV, or by 0.3 for an early metal's d and 0.7 for a metal's p."}, "notes": ["Our DFT code projects the states on free atoms' orbitals, made orthogonal by Löwdin's method, and our own script averages over energy, so counts and shares are approximate.", "A shell's centre is the mean energy of the middle 80% of its filled states, over all its element's atoms, and its marks are the means around their 10% and 90% points. Its count includes its share of the bonds, so a formally empty shell has one too.", "Energies are from the Fermi level, and states are counted down to −17 eV. A shell may have gaps between its marks, so its centre is a mean and needn't be a level. Weight in a distant band can pull a mark far out, and the centre too.", "Densities of states are of both spins, and are converged to about 5%, except beside narrow peaks and in dips. Those at the Fermi level are averaged over about 0.1 eV, so beside a steep edge they take in its tail.", "The remaining notes are on the crystal's structure and ground state.", "r²SCAN puts the magnetic metals Cr, Fe and Co too low in energy beside many of their compounds, so one that has been made can seem unstable, most of all where that element is among its competing phases.", "r²SCAN can give a metal moments that are too large, or that the real one lacks, and can choose the wrong order."], "caution": "Some of these results are doubtful; see the notes after them.", "structure": {"cell": {"a": 14.647, "c": 9.121}, "sites": [["Mg", "3a", 0, 0, 0], ["Mg", "9b", 0.1004, 0.8996, 0.4973], ["Mg", "9b", 0.1163, 0.8837, 0.8901], ["Mg", "9b", 0.2009, 0.7991, 0.1206], ["Mg", "18c", 0.0387, 0.3603, 0.3656], ["Cr", "3a", 0, 0, 0.3133], ["Al", "9b", 0.2089, 0.7911, 0.6092], ["Al", "9b", 0.2709, 0.7291, 0.3725], ["Al", "18c", 0.001, 0.1829, 0.1888]], "relaxed_in": "r²SCAN", "starting_structure": "a calculated one from the Alexandria database"}, "values": {"filled_shells": {"Cr 3d": {"electrons_per_atom": 5.1, "centre_eV": -2.0, "lower_mark_eV": -3.5, "upper_mark_eV": -0.9}, "Al 3p": {"electrons_per_atom": 3.0, "centre_eV": -3.23, "lower_mark_eV": -6.5, "upper_mark_eV": -0.8}}, "states_at_the_fermi_level_per_eV_per_atom": 0.32, "mean_states_per_eV_per_atom_in_ranges_from_the_fermi_level": {"−1.5 to 0 eV": 0.36, "−0.3 to 0 eV": 0.33, "0 to 0.3 eV": 0.33, "0 to 1.5 eV": 0.42}, "shares_at_the_fermi_level_percent": {"Al 3p": 37, "Cr 3d": 5, "the rest": 58}, "states_at_the_fermi_level_per_eV_per_atom_of_its_element": {"Cr 3d": 0.44, "Al 3p": 0.28}}, "ground_state": {"method": "r²SCAN", "program": "our DFT code", "energy_above_hull_meV_per_atom": 37, "magnetic_order": "antiferromagnetic"}, "notes_on_the_results": {"notes": ["Within 1.5 eV of the Fermi level the density of states, per eV and atom and averaged over about 0.1 eV, is highest (0.47) at +0.70 eV. Within 1.5 eV of the Fermi level it is lowest (0.29) at −0.45 eV.", "The rest of the states lies in shells that aren't named, such as most elements' outer s, or in no orbital, as between the atoms. At the Fermi level it is so large that the named shells are a poor description. Most metals' empty p shells aren't projected on, so their neighbours' counts and shares take in part of that weight.", "The remaining notes are on the crystal's structure and ground state.", "Learned potentials relaxed some other structures of this formula and put them higher, and DFT didn't calculate them, so one may still be lower.", "A non-collinear magnetic order, of which none was calculated, is likely to be lower."]}, "run_times": {"this_property": ["Our DFT code, r²SCAN single point with density of states (58 atoms, 75 k-points, 320-point k-mesh for the density of states, spin-polarised): 16 min on 16 vCPUs (AMD EPYC)."]}}